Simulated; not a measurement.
{"formula": "ZrOsGe", "space_group": "P-62m", "property": "Mössbauer parameters", "of": {"nucleus": "189Os"}, "method": {"name": "r²SCAN", "program": "dft", "known_error": "These runs use's own PAW data, which differ from the ground state's."}, "notes": ["The parameters are for atoms at rest. Velocities are for the γ ray of 36.2 keV. The coupling is eQVzz, for the ground level's tabulated quadrupole moment Q of +860 mb (Stone, IAEA, INDC(NDS)-0833, 2021).", "The isomer shift is against a source of ¹⁸⁹Ir, from the density at the nucleus by a straight line that is fitted to the measured shifts of 5 sites. So few sites, none of them in an alloy, make the known error itself unsure, and three of them are complex ions, which we calculated in salts of our own choice. We haven't compared this nucleus's calculated couplings with measured ones.", "Spin–orbit coupling is left out, which can move the gradients at and beside Os. In our tests it moved some heavy elements' by next to nothing, and Bi's in Bi₂Se₃ by over half.", "The remaining notes are on the crystal's structure and ground state.", "A real form can lie above another if it is made at high pressure or temperature. DFT can also misrank two forms, as r²SCAN puts rutile above anatase, and hcp Co above bcc."], "values": {"sites": {"Os": {"isomer_shift_mm_per_s": 0.32, "quadrupole_coupling_mm_per_s": 10.12, "Vzz_1e21_V_per_m2": 14.2, "asymmetry": 0.24, "Vzz_axis": "along c"}}}, "structure": {"cell": {"a": 6.729, "c": 3.814}, "sites": [["Zr", "3f", 0.4162, 0, 0], ["Os", "3g", 0.7553, 0, 0.5], ["Ge", "1a", 0, 0, 0], ["Ge", "2d", "1/3", "2/3", 0.5]], "relaxed_in": "r²SCAN", "starting_structure": "a calculated one from the Materials Project"}, "ground_state": {"method": "r²SCAN", "program": "dft", "energy_above_hull_meV_per_atom": 21, "magnetic_order": "none"}, "notes_on_the_results": {"notes": ["By Löwdin's projections in the DFT code, Os's d orbitals hold 7.14 electrons, and dxy + dx²−y² − (dxz + dyz)/2 − dz² is −0.13, with z along the axis of Vzz. These counts move charge from anions to cations, so they compare only between sites with like neighbours, and to about 0.03 electron. A positive imbalance makes Vzz more positive, but uneven p orbitals, which aren't counted, often outweigh it.", "The remaining notes are on the crystal's structure and ground state.", "The crystal lies 21 meV per atom above another structure of this formula, one built by analogy with a form of ZrRuGe, in space group Ima2."]}, "run_times": {"this_property": ["r²SCAN single point with electric field gradients (9 atoms, 3,024 k-points): 2.7 min on 4 vCPUs (Intel Xeon).", "r²SCAN single point with electric field gradients on a coarser k-mesh as a check (9 atoms, 1,700 k-points): 1.7 min on 4 vCPUs (Intel Xeon).", "r²SCAN single point (9 atoms, 832 k-points): 30 s on 4 vCPUs (AMD EPYC).", "Together these used 19 vCPU-minutes."]}}